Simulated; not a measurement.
{"formula": "K2LaPaTe4", "space_group": "P2/m", "property": "plasma frequency and Fermi velocity", "method": {"name": "r²SCAN+rVV10", "program": "The DFT code and BoltzTraP2 26.3.1", "known_error": "In our tests on 28 metals, its plasma frequencies missed the measured ones by 13% in the median and were mostly too high, most of all in the magnets Fe and FeSn, at 1.7 and 2.6 times the measured."}, "notes": ["BoltzTraP2 interpolated the bands from 276 irreducible k-points. The sums over the Fermi surface are at 300 K, without spin–orbit coupling. The plasma frequency is Drude's, unscreened. All electrons are taken to have one mean free path λ, which isn't calculated. Correlations that make electrons heavier are left out.", "In reality an actinide's 5f bands are much changed by spin–orbit coupling and by correlation, which are left out, so these figures are only a rough guide wherever those bands reach the Fermi level.", "These are the figures of the magnetic order that is given, and can change much with that order.", "The remaining notes are on the crystal's structure and ground state.", "Few compounds of Pa have been made, so a missing competing phase is likelier than usual.", "A partly filled 5f shell has several states in r²SCAN, and a calculation can end in one that is up to 0.1 eV per atom above the lowest, with another gap and another ranking of the magnetic orders. In our tests, r²SCAN's volumes for metals with moments on uranium, plutonium or americium ran from 6% too small to 15% too large.", "The ground state's moments on protactinium are the spins alone, without the orbital moments that spin–orbit coupling brings. The real moments on protactinium, and their order, may be quite different, and in many such metals they vanish.", "DFT can miss strong correlation in the 5f bands of protactinium, so the real states at the Fermi level may be quite different.", "r²SCAN+rVV10 can give a metal moments that are too large, or that the real one lacks, and can choose the wrong order."], "caution": "Some of these results are doubtful; see the notes after them.", "values": {"plasma_frequency_eV": 0.67, "rms_fermi_velocity_1e5_m_per_s": 1.54, "resistivity_times_mean_free_path_1e-16_ohm_m2": 183, "lowest_plasma_frequency_eV": 0.34, "highest_plasma_frequency_eV": 0.87, "resistivity_times_mean_free_path_along_best_axis_1e-16_ohm_m2": 109, "resistivity_times_mean_free_path_along_worst_axis_1e-16_ohm_m2": 760}, "structure": {"cell": {"a": 8.01, "b": 4.542, "c": 8.557, "beta": 107.6}, "sites": [["K", "1a", 0, 0, 0], ["K", "1e", 0.5, 0.5, 0], ["La", "1f", 0, 0.5, 0.5], ["Pa", "1g", 0.5, 0, 0.5], ["Te", "2m", 0.2475, 0, 0.7214], ["Te", "2n", 0.2651, 0.5, 0.2805]], "relaxed_in": "r²SCAN+rVV10", "starting_structure": "a calculated one from the Alexandria database"}, "ground_state": {"method": "r²SCAN+rVV10", "program": "dft", "energy_above_hull_meV_per_atom": 23, "magnetic_order": "antiferromagnetic", "kind_of_order_is_decided_in_this_method": false}, "notes_on_the_results": {"notes": ["The plasma frequency is 0.87 eV at 2° from a, 0.68 along b and 0.34 at 2° from the normal to the ab plane, with a root mean square of 0.67. On their own k-mesh, these sums have 0.27 states per eV and atom at the Fermi level.", "The resistivity times λ is 109 × 10⁻¹⁶ Ω m² along a, 169 along b and 760 normal to the ab plane, with a harmonic mean of 183.", "In this method it has few carriers, whose number rests on a slight overlap of the bands, so these figures are only rough.", "The remaining notes are on the crystal's structure and ground state.", "The magnetic order is undecided, since the lowest states are too close to rank with confidence.", "Spin–orbit coupling takes the ground state's density of states at the Fermi level from 0.28 to 0.33 per eV per atom."]}, "run_times": {"this_property": ["r²SCAN+rVV10 single point with band energies, 5 runs (16 atoms, 160 k-points, spin-polarised): from 45 s (bands at 39 k-points) to 92 s (bands at 320 k-points) on 16 vCPUs (AMD EPYC), summing to 5.9 min.", "BoltzTraP2, band interpolation and Boltzmann transport, 3 runs (16 atoms, 12 bands): from 2 s (108 irreducible k-points) to 3 s (276 irreducible k-points) on 4 vCPUs (AMD EPYC), summing to 8 s.", "Together these used 95 vCPU-minutes."]}}